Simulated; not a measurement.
{"formula": "Cs3Sr(AsO4)2", "space_group": "C2/m", "property": "a calculation that gave no result", "of": {"calculation": "a fit to the energies of spin orders", "settings": {"transition": "Curie"}}, "method": {"name": "a fit to the energies of spin orders, for the crystal as relaxed in r²SCAN", "program": "The DFT code for the ground state"}, "notes": ["The remaining notes are on the crystal's structure and ground state.", "Where the moments lie on non-metals, the gap in r²SCAN can be far narrower than a hybrid functional's.", "r²SCAN can choose the wrong magnetic order, or give one to a crystal that really has none."], "caution": "Some of these results are doubtful; see the notes after them.", "structure": {"cell": {"a": 10.924, "b": 6.268, "c": 8.136, "beta": 98.79}, "sites": [["Cs", "2a", 0, 0, 0], ["Cs", "4i", 0.32, 0, 0.2985], ["Sr", "2c", 0, 0, 0.5], ["As", "4i", 0.3576, 0, 0.747], ["O", "4i", 0.2014, 0, 0.7023], ["O", "4i", 0.3897, 0, 0.9614], ["O", "8j", 0.0826, 0.2788, 0.3287]], "relaxed_in": "r²SCAN", "starting_structure": "a calculated one from the Alexandria database"}, "ground_state": {"method": "r²SCAN", "program": "dft", "energy_above_hull_meV_per_atom": 55, "magnetic_order": "ferromagnetic", "kind_of_order_is_decided_in_this_method": false}, "notes_on_the_results": {"notes": ["Those differ slightly, which adds to the error of any difference between the runs, and can by itself fail a check.", "The calculation in r²SCAN gave no ordering temperature. The couplings were to be fitted to the energies of collinear orders. 12 runs were made, in cells of up to 56 atoms, of which 6 are left out, for moments that changed their sizes or directions. The k-meshes have 12 to 24 points. That leaves too few to fix the couplings, so there are no values. Spins that turn over or change size with their order don't follow a Heisenberg model.", "The remaining notes are on the crystal's structure and ground state.", "The crystal's relaxation began in space group P-3m1 with 14 atoms in the primitive cell, and didn't keep that symmetry.", "The magnetic order is undecided, since the lowest states are too close to rank with confidence.", "The gap depends on the order: in r²SCAN and on the same k-points, another state, with opposed spins and no net moment, has a gap that is 0.11 eV wider."]}, "run_times": {"this_calculation": ["r²SCAN single point, 16 runs (spin-polarised): from 5 s (28 atoms, 24 k-points) to 23 s (56 atoms, 12 k-points) on 16 vCPUs, summing to 3.3 min.", "r²SCAN single point, 2 runs (28 atoms, 24 k-points, spin-polarised): 37 to 53 s each on 16 vCPUs (AMD EPYC).", "Together these used 77 vCPU-minutes."]}}